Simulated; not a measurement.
{"formula": "Tl2SnTeS5", "space_group": "Cmc2_1", "property": "orbital make-up of the electronic states", "method": {"name": "r²SCAN+rVV10, with Löwdin's projections of the states", "program": "our DFT code", "known_error": "In our tests on 61 crystals, our DFT code and VASP agreed within 0.05 eV on a centre and 1 point on a share nine times in ten, but another choice of orbitals often changes a share by 10 to 60% of itself, and typically moves a centre by 0.1 eV, or by 0.3 for an early metal's d and 0.7 for a metal's p."}, "notes": ["Our DFT code projects the states on free atoms' orbitals, made orthogonal by Löwdin's method, and our own script averages over energy, so counts and shares are approximate.", "A shell's centre is the mean energy of the middle 80% of its filled states, over all its element's atoms, and its marks are the means around their 10% and 90% points. Its count includes its share of the bonds, so a formally empty shell has one too.", "Energies are from the valence-band top, and states are counted down to −17 eV. A shell may have gaps between its marks, so its centre is a mean and needn't be a level. Weight in a distant band can pull a mark far out, and the centre too.", "The shares of the highest filled and the lowest empty state are means over any states that are degenerate with them. Those within 0.3 eV can differ, since a flatter band nearby can outweigh that state.", "The rest of the states lies in shells that aren't named, such as most elements' outer s, or in no orbital, as between the atoms.", "These states are calculated without spin–orbit coupling, which would split Sn 5p, Te 5p and Tl 6p, and could mix or swap the make-up of the band edges.", "The remaining notes are on the crystal's structure and ground state.", "The ground state's two gaps alone don't show whether spin–orbit coupling has inverted the bands."], "caution": "The crystal's structure or ground state is in some doubt; see the notes after the results.", "values": {"filled_shells": {"Tl 6s": {"electrons_per_atom": 1.9, "centre_eV": -4.35, "lower_mark_eV": -6.3, "upper_mark_eV": -0.9}, "Tl 6p": {"electrons_per_atom": 1.0, "centre_eV": null, "lower_mark_eV": null, "upper_mark_eV": -1.6}, "Sn 5s": {"electrons_per_atom": 1.2, "centre_eV": -9.06, "lower_mark_eV": -14.3, "upper_mark_eV": -6.4}, "Sn 5p": {"electrons_per_atom": 2.0, "centre_eV": null, "lower_mark_eV": null, "upper_mark_eV": -3.0}, "Te 5s": {"electrons_per_atom": 1.9, "centre_eV": -11.98, "lower_mark_eV": -15.5, "upper_mark_eV": -3.8}, "Te 5p": {"electrons_per_atom": 3.1, "centre_eV": null, "lower_mark_eV": null, "upper_mark_eV": -2.9}, "S 3p": {"electrons_per_atom": 4.6, "centre_eV": -2.96, "lower_mark_eV": -6.0, "upper_mark_eV": -1.2}}, "shares_within_0.3_eV_of_the_valence_band_top_percent": {"S 3p": 59, "Tl 6s": 28, "Te 5p": 3, "Tl 6p": 3, "Sn 5p": 1, "Te 5s": 1, "the rest": 4}, "shares_within_0.3_eV_of_the_conduction_band_bottom_percent": {"Te 5p": 37, "S 3p": 28, "Tl 6p": 11, "Sn 5s": 4, "Sn 5p": 3, "Tl 6s": 3, "the rest": 14}, "shares_of_the_highest_filled_state_percent": {"S 3p": 60, "Tl 6s": 30, "Tl 6p": 3, "Te 5p": 2, "Sn 5p": 1, "Te 5s": 1, "the rest": 4}, "shares_of_the_lowest_empty_state_percent": {"Te 5p": 37, "S 3p": 23, "Tl 6p": 10, "Sn 5s": 6, "Sn 5p": 5, "Tl 6s": 2, "the rest": 16}}, "structure": {"cell": {"a": 3.893, "b": 18.37, "c": 13.35}, "sites": [["Tl", "4a", 0, 0.111, 0], ["Tl", "4a", 0, 0.1369, 0.3697], ["Sn", "4a", 0, 0.4437, 0.2573], ["Te", "4a", 0, 0.2211, 0.6547], ["S", "4a", 0, 0.0376, 0.6457], ["S", "4a", 0, 0.2862, 0.0269], ["S", "4a", 0, 0.3173, 0.3095], ["S", "4a", 0, 0.3458, 0.6835], ["S", "4a", 0, 0.487, 0.904]], "relaxed_in": "r²SCAN+rVV10", "starting_structure": "a calculated one from the Alexandria database"}, "ground_state": {"method": "r²SCAN+rVV10", "program": "our DFT code", "energy_above_hull_meV_per_atom": 41, "magnetic_order": "none"}, "notes_on_the_results": {"notes": ["Part of Tl 6p lies far down, among the s bands, which pull its lower mark down to −13.7 eV, and can pull its centre too, which comes out at −5.06 eV, so neither is given as a value.", "Part of Sn 5p lies far down, among the s bands, which pull its lower mark down to −13.4 eV, and can pull its centre too, which comes out at −6.47 eV, so neither is given as a value.", "Part of Te 5p lies far down, among the s bands, which pull its lower mark down to −12.1 eV, and can pull its centre too, which comes out at −5.57 eV, so neither is given as a value.", "The remaining notes are on the crystal's structure and ground state.", "In r²SCAN+rVV10, a gap as narrow as this crystal's is often half the real one, or less."]}, "run_times": {"this_property": ["Our DFT code, r²SCAN+rVV10 single point with density of states (18 atoms, 192 k-points, 1,125-point k-mesh for the density of states): 4.1 min on 16 vCPUs (Intel Xeon)."]}}